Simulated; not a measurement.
{"formula": "SrPuO2(SeO3)2", "space_group": "P-1", "property": "magnetic ground state among collinear orders", "method": {"name": "r²SCAN+U (U = 1 eV on Pu)", "program": "dft", "known_error": "Our tests don't give its error for the magnetic order of a compound of Np or Pu, and it can choose the wrong order, or give one to a crystal that really has none."}, "notes": ["The moments are spins alone, and a site's is that within a sphere whose radius is about 0.4 of its atom's shortest bond.", "A label such as O2 counts that element's sites, in the structure's order.", "The values with spin–orbit coupling rest on a further run, with no atom moved and the spins started along c. All the others leave it out. A small change in an actinide's spin doesn't show that the coupling matters little.", "The moments on plutonium are the spins alone, without the orbital moment, which opposes the spin and is usually as large or larger. The real moments on plutonium, and their order, may be quite different, or they may vanish."], "caution": "Some of these results are doubtful; see the notes after them.", "structure": {"cell": {"a": 5.799, "b": 6.77, "c": 11.32, "alpha": 105.06, "beta": 94.89, "gamma": 108.79}, "sites": [["Sr", "2i", 0.1649, 0.2543, 0.4451], ["Pu", "2i", 0.334, 0.7419, 0.835], ["Se", "2i", 0.2032, 0.1963, 0.8777], ["Se", "2i", 0.2235, 0.6916, 0.3436], ["O", "2i", 0.0558, 0.5144, 0.6526], ["O", "2i", 0.0784, 0.6704, 0.9064], ["O", "2i", 0.1646, 0.9783, 0.7516], ["O", "2i", 0.1855, 0.9, 0.4475], ["O", "2i", 0.3816, 0.4133, 0.8386], ["O", "2i", 0.4105, 0.1868, 0.2394], ["O", "2i", 0.419, 0.6191, 0.4253], ["O", "2i", 0.4135, 0.1358, 0.9657]], "relaxed_in": "r²SCAN+U (U = 1 eV on Pu)", "starting_structure": "a guess, made by putting other elements into another crystal's structure, and relaxing or resizing it with learned potentials"}, "values": {"magnetic_order": "ferromagnetic", "kind_of_order_is_decided_in_this_method": false, "net_moment_μB_per_formula_unit": 2.0, "magnetisation_T": 0.12, "site_moments_μB": {"Pu": 1.65, "O2": -0.12, "O6": -0.11}, "with_spin_orbit": {"sizes_of_spin_moments_μB": {"Pu": 1.53}, "net_spin_moment_μB_per_formula_unit": 1.87}, "without_it_on_the_same_k_points": {"sizes_of_spin_moments_μB": {"Pu": 1.65}, "net_spin_moment_μB_per_formula_unit": 2.0}, "list_of_orders": [{"order": "parallel spins", "energy_meV_per_magnetic_atom": 0}, {"order": "spins opposed in none of the Pu–Pu pairs at 4.19 Å, none at 5.80 Å and all at 7.56 Å", "energy_meV_per_magnetic_atom": 0.0}, {"order": "spins opposed in none of the Pu–Pu pairs at 4.19 Å, all at 5.80 Å and all at 7.56 Å", "energy_meV_per_magnetic_atom": 0.1}, {"order": "spins opposed in none of the Pu–Pu pairs at 4.19 Å, all at 5.80 Å and none at 7.56 Å", "energy_meV_per_magnetic_atom": 0.1}, {"order": "spins opposed in all of the Pu–Pu pairs at 4.19 Å, all at 5.80 Å and all at 7.56 Å", "energy_meV_per_magnetic_atom": 0.2}]}, "ground_state": {"method": "r²SCAN+U", "program": "dft", "energy_above_hull_meV_per_atom": 69}, "notes_on_the_results": {"notes": ["By their coarse meshes of k-points, the list's energies can be several meV off.", "The lowest orders that were compared lie within 1 meV per magnetic atom of each other, so in this method the crystal would order only below about 10 K, if at all, unless other pairs of spins couple more strongly.", "The magnetic order is undecided, since the lowest states are too close to rank with confidence. One of them has opposed spins and no net moment, and the values are for another.", "This is the lowest state found from 17 collinear starts. The list's distances and energies, per Pu, are from rougher runs with fewer k-points, on the structure relaxed from parallel spins. With the full k-points, and relaxed only where that promised a gain, the best other state lies within 0.1 meV per Pu of it. In the rougher runs, an opposed order at +0.3 meV per Pu has a gap in r²SCAN+U that is 0.05 eV wider than parallel spins'. The list leaves out further states, from +0.2 up.", "The electrons with a U may settle in several states, and this is the lowest that a search found in this cell."]}}